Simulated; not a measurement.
{"formula": "ZnIn2TeSe3", "space_group": "P1", "property": "Raman spectrum", "method": {"name": "harmonic modes at Γ, from force constants by displacements in r²SCAN+rVV10, and Born charges and Raman tensors by perturbation theory in r²SCAN, with Placzek's formula for a powder's areas at 532 nm and 300 K, off resonance", "program": "The DFT code, with our own scripts for the modes, their symmetries and their areas", "known_error": "In our tests on 40 insulators, half of 110 measured Raman lines were met within 1.4%, and nine in ten within 7%; the line of largest area was the one that is measured strongest in 8 of 10 crystals (whose spectra we took from memory), and no efficiency was set against a measured one."}, "notes": ["Strongest means of largest area. Widths aren't calculated, and a narrow line may stand taller.", "Only a few kinds of bond are examined in naming a mode's motion, so it may also stretch others.", "Stability away from Γ wasn't calculated.", "The values leave out spin–orbit coupling.", "The remaining notes are on the crystal's structure and ground state.", "The gap in r²SCAN+rVV10 is typically 20 to 30% too narrow, by our tests."], "caution": "Some of these results are doubtful; see the notes after them.", "structure": {"cell": {"a": 5.817, "b": 5.836, "c": 7.105, "alpha": 113.3, "beta": 113.18, "gamma": 90.82}, "sites": [["Zn", "1a", 0, 0, 0], ["In", "1a", 0.2588, 0.7745, 0.5139], ["In", "1a", 0.4881, 0.5154, 0.0026], ["Te", "1a", 0.8619, 0.3536, 0.2822], ["Se", "1a", 0.0892, 0.1414, 0.7466], ["Se", "1a", 0.385, 0.9214, 0.26], ["Se", "1a", 0.6464, 0.6243, 0.7455]], "relaxed_in": "r²SCAN+rVV10", "starting_structure": "a calculated one from the Open Quantum Materials Database"}, "values": {"lines_allowed_by_symmetry": 18, "strongest_line_cm-1": 126, "strongest_line_percent_of_area": 48, "strongest_line_efficiency_1e-9_per_cm_per_sr": 6700, "total_efficiency_1e-9_per_cm_per_sr": 14000, "lines": [{"frequency_cm-1": 60, "symmetry": "A", "area_percent_of_strongest": 3, "kinetic_energy_and_motion": "In 40%, Se 27%, Te 23%"}, {"frequency_cm-1": 64, "symmetry": "A", "area_percent_of_strongest": 3, "kinetic_energy_and_motion": "In 46%, Se 35%"}, {"frequency_cm-1": 71, "symmetry": "A", "area_percent_of_strongest": 6, "kinetic_energy_and_motion": "In 35%, Zn 26%, Se 24%"}, {"frequency_cm-1": 76, "symmetry": "A", "area_percent_of_strongest": 7, "kinetic_energy_and_motion": "Te 31%, In 27%, Se 22%"}, {"frequency_cm-1": 84, "symmetry": "A", "area_percent_of_strongest": 13, "kinetic_energy_and_motion": "Se 49%, In 25%, Zn 24%"}, {"frequency_cm-1": 95, "symmetry": "A", "area_percent_of_strongest": 18, "kinetic_energy_and_motion": "In 47%, Se 43%"}, {"frequency_cm-1": 126, "symmetry": "A", "area_percent_of_strongest": 100, "kinetic_energy_and_motion": "Se 77%, Te 20%"}, {"frequency_cm-1": 158, "symmetry": "A", "area_percent_of_strongest": 23, "kinetic_energy_and_motion": "Te 47%, Se 31%"}, {"frequency_cm-1": 166, "symmetry": "A", "area_percent_of_strongest": 8, "kinetic_energy_and_motion": "Te 55%, In 22%, Se 19%"}, {"frequency_cm-1": 175, "symmetry": "A", "area_percent_of_strongest": 7, "kinetic_energy_and_motion": "Zn 44%, Se 27%, In 18%"}, {"frequency_cm-1": 182, "symmetry": "A", "area_percent_of_strongest": 3, "kinetic_energy_and_motion": "Zn 39%, Se 37%, In 21%; stretches Zn–Se"}, {"frequency_cm-1": 187, "symmetry": "A", "area_percent_of_strongest": 4, "kinetic_energy_and_motion": "Se 65%, In 19%; stretches In–Se"}, {"frequency_cm-1": 190, "symmetry": "A", "area_percent_of_strongest": 2, "kinetic_energy_and_motion": "Se 65%, In 24%; stretches In–Se"}, {"frequency_cm-1": 195, "symmetry": "A", "area_percent_of_strongest": 3, "kinetic_energy_and_motion": "Se 52%, In 44%; stretches In–Se"}, {"frequency_cm-1": 201, "symmetry": "A", "area_percent_of_strongest": 3, "kinetic_energy_and_motion": "Zn 34%, Se 33%, In 31%"}, {"frequency_cm-1": 205, "symmetry": "A", "area_percent_of_strongest": 1, "kinetic_energy_and_motion": "Se 62%, In 37%; stretches In–Se"}, {"frequency_cm-1": 206, "symmetry": "A", "area_percent_of_strongest": 1, "kinetic_energy_and_motion": "Se 60%, In 30%; stretches In–Se"}, {"frequency_cm-1": 212, "symmetry": "A", "area_percent_of_strongest": 3, "kinetic_energy_and_motion": "Se 65%, In 18%; stretches In–Se and Zn–Se"}], "optical_modes_by_where_symmetry_allows_them": {"Raman and infrared": "18A"}, "mean_electronic_permittivity": 7.39}, "ground_state": {"method": "r²SCAN+rVV10", "program": "dft", "energy_above_hull_meV_per_atom": 9, "magnetic_order": "none"}, "notes_on_the_results": {"notes": ["In the vibration at 126 cm⁻¹, with the largest move of an atom taken as 0.1 Å, the first-order changes of length include +0.04 Å for Zn–Se (2.47 Å long), +0.02 to +0.04 Å for In–Se (2.60 to 2.62 Å long), +0.05 Å for Zn–Te (2.64 Å long) and +0.02 to +0.05 Å for In–Te (2.78 Å long).", "For the three strongest lines, the sites with at least 15% of the kinetic energy are: Se1 (28%), Se3 (27%), Se2 (22%) and Te (20%) in the A line at 126 cm⁻¹; Te (47%) in the A line at 158 cm⁻¹; In1 (42%) and Se2 (25%) in the A line at 95 cm⁻¹. An element's sites are numbered in the structure's order.", "With a least direct gap of only 1.24 eV in r²SCAN+rVV10, the Raman strengths are rough, and in our test a gap of 1.2 eV gave ZnO the wrong strongest line. They grow fast as a gap narrows, so any error in the gap shows in them, and a laser of 2.33 eV that is near the real gap, or above it, gives other strengths, by resonance.", "Polar modes are given at their transverse frequencies, with only the Raman area that is scattered within about 15 cm⁻¹ of those. Their longitudinal and oblique waves scatter at other frequencies, up to 231 cm⁻¹, and are left out of the lines, the total and the shares."]}, "run_times": {"this_property": ["r²SCAN+rVV10 finite-difference Γ-point phonons with their ground state (7 atoms, 150 k-points): 2.3 min on 16 vCPUs (AMD EPYC).", "r²SCAN DFPT permittivity and Born charges with their ground state (7 atoms, 150 k-points, 648-point k-mesh for the density and further k-points of its own for the field's response): 4.0 min on 16 vCPUs (AMD EPYC).", "r²SCAN DFPT Raman tensors and χ⁽²⁾ with their ground state (7 atoms, 4×4×4 k-mesh, 648-point k-mesh for the density and further k-points of its own for the field's response): 17 min on 16 vCPUs (AMD EPYC).", "Together these used 6.2 vCPU-hours."]}}